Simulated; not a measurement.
{"formula": "RuIrZnGa", "space_group": "F-43m", "property": "Mössbauer parameters", "of": {"nucleus": "193Ir"}, "method": {"name": "r²SCAN", "program": "dft", "known_error": "In our tests its isomer shifts missed 7 measured ones by 0.12 mm/s on average, of a range of 2.5, but none was in an alloy."}, "notes": ["The parameters are for atoms at rest. They are calculated with harder PAW data than usual. Velocities are for the γ ray of 73 keV.", "The hyperfine field rests on the calculated magnetic order, leaves out its orbital and dipolar parts, which can be as large, and isn't given as a value. It has hardly been tested at this nucleus, and may be several times off.", "The isomer shift is against Ir metal, from the density at the nucleus by a straight line that is fitted to the measured shifts of 7 sites. So few sites make the known error itself unsure, and five of them are complex ions, which we calculated in salts of our own choice.", "The values leave out spin–orbit coupling."], "caution": "The crystal's structure or ground state is in some doubt; see the notes after the results.", "structure": {"cell": {"a": 6.002}, "sites": [["Ru", "4a", 0, 0, 0], ["Ir", "4b", 0.5, 0.5, 0.5], ["Zn", "4c", 0.25, 0.25, 0.25], ["Ga", "4d", 0.75, 0.75, 0.75]], "relaxed_in": "r²SCAN", "starting_structure": "a calculated one from the Alexandria database"}, "values": {"sites": {"Ir": {"isomer_shift_mm_per_s": -0.9, "quadrupole_splitting_mm_per_s": 0, "contact_hyperfine_field_T": null}}}, "ground_state": {"method": "r²SCAN", "program": "dft", "energy_above_hull_meV_per_atom": 73, "magnetic_order": "ferromagnetic", "kind_of_order_is_decided_in_this_method": false}, "notes_on_the_results": {"notes": ["At Ir the calculation gives a contact hyperfine field of −5.5 T, counted as positive along the crystal's net spin moment.", "By Löwdin's projections, Ir's d orbitals hold 8.25 electrons. These counts move charge from anions to cations, so they compare only between sites with like neighbours, and to about 0.03 electron.", "The remaining notes are on the crystal's structure and ground state.", "The magnetic order is undecided, since the lowest states are too close to rank with confidence. DFT often gives a metal weak moments that the real one lacks, so this one's may not be real.", "The moments vanish in a run with spin–orbit coupling, so the magnetic order that is given may exist only without it."]}, "run_times": {"this_property": ["r²SCAN single point with electric field gradients (4 atoms, 26×26×26 k-mesh, spin-polarised, 800 eV cutoff): 82 s on 16 vCPUs (AMD EPYC).", "r²SCAN single point with electric field gradients (4 atoms, 19×19×19 k-mesh, spin-polarised, 800 eV cutoff): 2.8 min on 4 vCPUs (AMD EPYC).", "r²SCAN single point (4 atoms, 16×16×16 k-mesh, spin-polarised): 75 s on 4 vCPUs (AMD EPYC).", "Together these used 38 vCPU-minutes."]}}